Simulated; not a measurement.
{"formula": "Rh2SbTe", "space_group": "P-6m2", "property": "plasma frequency and Fermi velocity", "method": {"name": "r²SCAN", "program": "The DFT code and BoltzTraP2 26.3.1", "known_error": "In our tests on 28 metals, its plasma frequencies missed the measured ones by 13% in the median and were mostly too high, most of all in the magnets Fe and FeSn, at 1.7 and 2.6 times the measured."}, "notes": ["BoltzTraP2 interpolated the bands from 210 irreducible k-points. The sums over the Fermi surface are at 300 K, without spin–orbit coupling. The plasma frequency is Drude's, unscreened. All electrons are taken to have one mean free path λ, which isn't calculated. Correlations that make electrons heavier are left out."], "values": {"plasma_frequency_eV": 5.2, "rms_fermi_velocity_1e5_m_per_s": 6.27, "resistivity_times_mean_free_path_1e-16_ohm_m2": 11.7, "lowest_plasma_frequency_eV": 5.03, "highest_plasma_frequency_eV": 5.53, "resistivity_times_mean_free_path_along_best_axis_1e-16_ohm_m2": 10.9, "resistivity_times_mean_free_path_along_worst_axis_1e-16_ohm_m2": 12.1}, "structure": {"cell": {"a": 4.003, "c": 5.637}, "sites": [["Rh", "2g", 0, 0, 0.2469], ["Sb", "1c", "1/3", "2/3", 0], ["Te", "1f", "2/3", "1/3", 0.5]], "relaxed_in": "r²SCAN", "starting_structure": "a calculated one from the Alexandria database"}, "ground_state": {"method": "r²SCAN", "program": "dft", "energy_above_hull_meV_per_atom": 34, "magnetic_order": "none"}, "notes_on_the_results": {"notes": ["The plasma frequency is 5.03 eV in the ab plane and 5.53 along c, with a root mean square of 5.20. On their own k-mesh, these sums have 0.51 states per eV and atom at the Fermi level.", "The resistivity times λ is 12.1 × 10⁻¹⁶ Ω m² in the ab plane and 10.9 along c, with a harmonic mean of 11.7."]}, "run_times": {"this_property": ["r²SCAN single point with band energies, 3 runs (4 atoms, 700 k-points): from 10 s (bands at 95 k-points) to 16 s (bands at 320 k-points) on 4 vCPUs (AMD EPYC), summing to 37 s.", "BoltzTraP2, band interpolation and Boltzmann transport, 2 runs (4 atoms, 4 bands): 11 s (95 irreducible k-points) and 13 s (210 irreducible k-points) on 4 vCPUs (AMD EPYC).", "Together these used 4.1 vCPU-minutes."]}}